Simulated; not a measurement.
{"formula": "C16H17ClO2Sn", "space_group": "Cc", "property": "surface energy and band edges", "of": {"face": "(1 1 0)", "terminations": ["H, with half a plane of H at 0.23 Å and HC2 at 0.73 Å beneath it as cut", "H, with half a plane of H at 0.32 Å and H at 0.87 Å beneath it as cut"]}, "method": {"name": "r²SCAN+rVV10 on a slab", "program": "dft"}, "notes": ["The cut isn't flat, but goes round some atoms.", "The cut breaks no bond between nearest neighbours.", "The slab's two sides differ, so its energy and stress are their means, and any pair of numbers is in the order of the terminations.", "The slab is bare and stoichiometric. A learned potential (PET-OMat) chose its cut.", "The values leave out spin–orbit coupling.", "The remaining notes are on the crystal's structure and ground state.", "The gap in r²SCAN+rVV10 is typically 20 to 30% too narrow, by our tests."], "caution": "Some of these results are doubtful; see the notes after them.", "structure": {"cell": {"a": 11.899, "b": 12.24, "c": 10.725, "beta": 94.64}, "sites": [["Sn", "4a", 0.0041, 0.0581, -0.0009], ["H", "4a", -0.0244, 0.2138, 0.5441], ["H", "4a", 0.0021, 0.4353, 0.3574], ["H", "4a", 0.0522, 0.3429, 0.9168], ["H", "4a", 0.0894, 0.4825, 0.0835], ["H", "4a", 0.1446, 0.1052, 0.4553], ["H", "4a", 0.1617, 0.1489, 0.2262], ["H", "4a", 0.1602, 0.3043, 0.3731], ["H", "4a", 0.2012, 0.0213, 0.5781], ["H", "4a", 0.1988, 0.0375, 0.7989], ["H", "4a", 0.1992, 0.2973, 0.7762], ["H", "4a", 0.2601, 0.118, 0.9226], ["H", "4a", 0.2735, 0.4259, 0.6088], ["H", "4a", 0.3184, 0.0106, 0.3916], ["H", "4a", 0.3494, 0.0835, 0.6874], ["H", "4a", 0.3526, 0.2342, 0.536], ["H", "4a", 0.3419, 0.3109, 0.0988], ["H", "4a", 0.3849, 0.3884, 0.8012], ["C", "4a", 0.0062, 0.1948, 0.1218], ["C", "4a", 0.0031, 0.3683, 0.2915], ["C", "4a", 0.0926, 0.2071, 0.2169], ["C", "4a", 0.0916, 0.2938, 0.3009], ["C", "4a", 0.1326, 0.3843, 0.9279], ["C", "4a", 0.1628, 0.0205, 0.482], ["C", "4a", 0.1536, 0.4626, 0.0209], ["C", "4a", 0.2156, 0.3589, 0.8484], ["C", "4a", 0.239, 0.0343, 0.8939], ["C", "4a", 0.2576, 0.4851, 0.5342], ["C", "4a", 0.32, 0.4108, 0.862], ["C", "4a", 0.3418, 0.4893, 0.9553], ["C", "4a", 0.4175, 0.1424, 0.696], ["C", "4a", 0.4194, 0.228, 0.6111], ["C", "4a", 0.4277, 0.2839, 0.1264], ["C", "4a", 0.478, 0.3618, 0.2261], ["O", "4a", 0.0042, 0.0446, 0.6919], ["O", "4a", 0.4876, 0.3294, 0.3385], ["Cl", "4a", 0.42, 0.1447, 0.1745]], "relaxed_in": "r²SCAN+rVV10", "starting_structure": "a measured one from the Crystallography Open Database", "slab": {"atoms": 222, "thickness_A": 25.6, "surface_cell": {"a": 8.54, "b": 10.73, "gamma": 93.2}}}, "values": {"mean_surface_energy_J_per_m2": null, "ionisation_energy_eV": null, "electron_affinity_eV": null}, "ground_state": {"method": "r²SCAN+rVV10", "program": "dft", "energy_above_hull_meV_per_atom": 209, "magnetic_order": "none"}, "notes_on_the_results": {"notes": ["As cut, the slab has an electric field inside, from a polar cut or from charge that passes between its sides, and it wasn't relaxed. Another termination of this face needn't have one. Such a field tilts a slab's levels, and makes its energy depend on its thickness. So its figures are unreliable, and none is given as a value.", "The remaining notes are on the crystal's structure and ground state.", "Its volume ends 8% smaller than in the measured structure from which it began. The calculation leaves out thermal and zero-point expansion."], "on_the_method": {"known_error": "None applies, since it gives no value."}}, "run_times": {"this_property": ["The learned potential PET-OMat, first guess at the structure, which DFT may not use (74 atoms): 34 s on 4 vCPUs (Intel Xeon).", "The learned potential PET-OMat, screening and relaxations of candidate slabs, 8 runs: from 8 s (at most 128 atoms) to 17 min (at most 200 atoms, 8 faces) on 16 vCPUs (AMD EPYC), summing to 44 min.", "r²SCAN+rVV10 single point, 12 runs: from 13 s (74 atoms, 16 k-points) to 10 min (222 atoms, 49 k-points, cell with vacuum) on 16 vCPUs (AMD EPYC), summing to 21 min.", "r²SCAN+rVV10 relaxation in a fixed cell, 2 runs (4 k-points, cell with vacuum): 89 s (148 atoms, 11 steps) and 4.2 min (222 atoms, 19 steps) on 16 vCPUs (AMD EPYC).", "r²SCAN+rVV10 single point with band energies, 3 runs: from 11 s (74 atoms, 8 k-points, bands at 1 k-point) to 2.6 min (222 atoms, 4 k-points, bands at 14 k-points, cell with vacuum) on 16 vCPUs (AMD EPYC), summing to 3.0 min.", "HSE06 single point with band energies (74 atoms, 8 k-points, bands at 2 k-points): 38 s on 32 vCPUs (AMD EPYC).", "HSE06 single point (148 atoms, 4 k-points, cell with vacuum): 3.4 min on 16 vCPUs (AMD EPYC).", "Together these used 21 vCPU-hours.", "These runs were for 4 cuts of its faces together."]}}